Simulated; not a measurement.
{"formula": "TiNi2Si2", "space_group": "I4/mmm", "property": "magnetic moments under pressure", "method": {"name": "r²SCAN, from cells of slightly less and more volume with the shape and atoms relaxed, at 0 K", "program": "dft", "known_error": "In our tests of r²SCAN on three strongly magnetic metals, the net moment's fall with pressure was within 12% of the measured one in two of them, but three times too small in YFe₂, and in 29 crystals whose d ln m/d ln V was 1 or more, another meta-GGA found no magnetic order in half, and typically differed by a factor of two in the rest."}, "caution": "Some of these results are doubtful; see the notes after them.", "structure": {"cell": {"a": 3.586, "c": 9.898}, "sites": [["Ti", "2a", 0, 0, 0], ["Ni", "4d", 0, 0.5, 0.25], ["Si", "4e", 0, 0, 0.3858]], "relaxed_in": "r²SCAN", "starting_structure": "a calculated one from the Alexandria database"}, "values": {"log_moment_slope_with_log_volume": null, "hydrostatic_bulk_modulus_GPa": 177}, "ground_state": {"method": "r²SCAN", "program": "dft", "energy_above_hull_meV_per_atom": 75, "magnetic_order": "ferromagnetic", "kind_of_order_is_decided_in_this_method": false}, "notes_on_the_results": {"notes": ["With 2% less and more volume (steps of 0.02 in ln V), and the shape and atoms relaxed, in the same magnetic order, the pressure changes by +3.70 and −3.37 GPa, which is a bulk modulus of 177 GPa. Each 1% of volume changes a by 0.42% and c by 0.16%.", "The integral of the spin density's size, which is 0.09 μB per atom, changes by +4.48% when squeezed and by −8.19% when stretched. Those make no single slope, as where the spin state changes. The squeezed side alone gives a d ln m/d ln V of −2.24 and the stretched side −4.09, and neither counts as a result.", "The remaining notes are on the crystal's structure and ground state.", "The magnetic order is undecided, since the lowest states are too close to rank with confidence. DFT often gives a metal weak moments that the real one lacks, so this one's may not be real."]}, "run_times": {"this_property": ["r²SCAN relaxation in a fixed cell, 7 runs (5 atoms, 1,600 k-points, spin-polarised): from 8 s (2 steps) to 14 s (3 steps) on 16 vCPUs (AMD EPYC), summing to 68 s."]}}